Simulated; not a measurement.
{"material": "amorphous Ba₀.₈La₀.₂O₁.₁ on GaN", "family": "amorphous insulators on GaN and silicon carbide", "design": {"channel": "GaN", "host": "Ba", "guest": "La", "share": 0.2, "nitrogen": 0}, "what": "one periodic stack of partly crystallised Ba₀.₈La₀.₂O₁.₁ and GaN(0001), with two interfaces", "formula": "Ba32Ga120La8H18N120O53", "method": "Quenched from the melt with the learned potential PET-MAD, and partly relaxed in r²SCAN with the channel's inner planes held. The barriers use this stack's line-up, HSE06 edges for the channel, and dielectric-dependent PBE0 edges for the vibrating glass. The channel is two mirrored halves, whose backs are capped with hydrogen and face each other across a gap.", "check_against_measurements": {"summary": "Barriers for holes were compared with 18 photoemission values from three groups, mostly of simple oxides on GaN. A change of insulator within one group's values was 0.63 eV off, against 1.03 eV for predicting no change, but among the metal oxides alone it was hardly better than predicting no change. Barriers for electrons failed the same check (1.6 eV off, no better than no change), and oxynitrides, the interface's own dipole and the other properties are unchecked.", "properties": {"barrier for holes": {"bar": "missed, with an error in a change of 0.63 eV, where 0.5 was allowed and predicting no change gives 1.03", "least_change_taken_as_resolved": "0.65 eV"}}, "failed": {"barrier for electrons": "an error in a change of 1.63 eV, against a bar of 0.50 and 1.60 for predicting no change"}}, "known_limit": "Against 12 measured cases on GaN and SiC, ten of this method's conduction edges were within about 0.8 eV, as often high as low. MgO's was about 3 eV too low, and that of an oxide of Al and Ti 1.5 eV too high. So a change in the barrier for electrons between insulators was no better than predicting none.", "caveats": ["By our own rule, a cell is partly crystallised if its cations' strongest Bragg peak is over half a perfect crystal's. Glassy ones have 0.15 to 0.4 of it, and some lie between.", "The hybrid's gaps of these glasses can miss those of real films by about 2 eV either way. Silica's is 9.9 eV against a measured 8.9 (Afanas'ev and Stesmans, 2000), and MgO's barriers on GaN are 2.3 eV for holes and 0.1 for electrons, against a measured 1.2 and 2.8 (Supardan and colleagues, 2019)."], "quench_ps": 13.8, "partly_crystallised": true, "strongest_bragg_peak_of_the_cations": 0.509, "barriers_ev": {"electrons": 1.742, "holes": -0.692}, "r2scan_gap_at_one_k_point_ev": 1.077, "largest_force_left_ev_angstrom": 0.276, "structure_from_learned_potential": {"lattice_angstrom": [[9.567, 5.524, 0.0], [-9.567, 5.524, 0.0], [0.0, 0.0, 50.319]], "sites_fractional": [["Ga", 0.0011, 0.4987, 0.5596], ["Ga", 0.1735, 0.8356, 0.5608], ["Ga", 0.0025, 0.999, 0.5593], ["Ga", 0.165, 0.333, 0.5592], ["Ga", 0.3301, 0.6672, 0.5475], ["Ga", 0.3336, 0.1718, 0.549], ["Ga", 0.5009, 0.5123, 0.5598], ["Ga", 0.6669, 0.8402, 0.56], ["Ga", 0.4996, 0.0018, 0.5478], ["Ga", 0.6547, 0.3266, 0.5601], ["Ga", 0.8368, 0.6692, 0.5613], ["Ga", 0.8343, 0.1702, 0.5592], ["N", 0.1638, 0.6694, 0.5442], ["N", 0.3327, 0.0031, 0.5435], ["N", 0.1648, 0.1677, 0.5442], ["N", 0.3311, 0.5, 0.5443], ["N", 0.4992, 0.8342, 0.543], ["N", 0.4991, 0.3426, 0.5448], ["N", 0.6707, 0.6738, 0.5465], ["N", 0.8358, 0.0028, 0.5461], ["N", 0.667, 0.1688, 0.5443], ["N", 0.8279, 0.4953, 0.5476], ["N", 0.0054, 0.833, 0.5464], ["N", 0.0007, 0.3339, 0.5451], ["Ga", 0.1624, 0.6665, 0.5051], ["Ga", 0.3302, 0.9981, 0.5039], ["Ga", 0.163, 0.1663, 0.5051], ["Ga", 0.3331, 0.4962, 0.5051], ["Ga", 0.5028, 0.8331, 0.5035], ["Ga", 0.5032, 0.3374, 0.5054], ["Ga", 0.6685, 0.6681, 0.5073], ["Ga", 0.834, 0.0006, 0.507], ["Ga", 0.671, 0.1709, 0.5051], ["Ga", 0.833, 0.5004, 0.5077], ["Ga", 0.9997, 0.8328, 0.5073], ["Ga", 0.0002, 0.3338, 0.5066], ["N", 0.0, 0.5, 0.4933], ["N", 0.1667, 0.8333, 0.4933], ["N", 0.0, 0.0, 0.4933], ["N", 0.1667, 0.3333, 0.4933], ["N", 0.3333, 0.6667, 0.4933], ["N", 0.3333, 0.1667, 0.4933], ["N", 0.5, 0.5, 0.4933], ["N", 0.6667, 0.8333, 0.4933], ["N", 0.5, 0.0, 0.4933], ["N", 0.6667, 0.3333, 0.4933], ["N", 0.8333, 0.6667, 0.4933], ["N", 0.8333, 0.1667, 0.4933], ["Ga", 0.0, 0.5, 0.4544], ["Ga", 0.1667, 0.8333, 0.4544], ["Ga", 0.0, 0.0, 0.4544], ["Ga", 0.1667, 0.3333, 0.4544], ["Ga", 0.3333, 0.6667, 0.4544], ["Ga", 0.3333, 0.1667, 0.4544], ["Ga", 0.5, 0.5, 0.4544], ["Ga", 0.6667, 0.8333, 0.4544], ["Ga", 0.5, 0.0, 0.4544], ["Ga", 0.6667, 0.3333, 0.4544], ["Ga", 0.8333, 0.6667, 0.4544], ["Ga", 0.8333, 0.1667, 0.4544], ["N", 0.1667, 0.6667, 0.4416], ["N", 0.3333, 1.0, 0.4416], ["N", 0.1667, 0.1667, 0.4416], ["N", 0.3333, 0.5, 0.4416], ["N", 0.5, 0.8333, 0.4416], ["N", 0.5, 0.3333, 0.4416], ["N", 0.6667, 0.6667, 0.4416], ["N", 0.8333, 1.0, 0.4416], ["N", 0.6667, 0.1667, 0.4416], ["N", 0.8333, 0.5, 0.4416], ["N", 0.0, 0.8333, 0.4416], ["N", 1.0, 0.3333, 0.4416], ["Ga", 0.1667, 0.6667, 0.4028], ["Ga", 0.3333, 1.0, 0.4028], ["Ga", 0.1667, 0.1667, 0.4028], ["Ga", 0.3333, 0.5, 0.4028], ["Ga", 0.5, 0.8333, 0.4028], ["Ga", 0.5, 0.3333, 0.4028], ["Ga", 0.6667, 0.6667, 0.4028], ["Ga", 0.8333, 1.0, 0.4028], ["Ga", 0.6667, 0.1667, 0.4028], ["Ga", 0.8333, 0.5, 0.4028], ["Ga", 0.0, 0.8333, 0.4028], ["Ga", 1.0, 0.3333, 0.4028], ["N", 0.0, 0.5, 0.39], ["N", 0.1667, 0.8333, 0.39], ["N", 0.0, 0.0, 0.39], ["N", 0.1667, 0.3333, 0.39], ["N", 0.3333, 0.6667, 0.39], ["N", 0.3333, 0.1667, 0.39], ["N", 0.5, 0.5, 0.39], ["N", 0.6667, 0.8333, 0.39], ["N", 0.5, 0.0, 0.39], ["N", 0.6667, 0.3333, 0.39], ["N", 0.8333, 0.6667, 0.39], ["N", 0.8333, 0.1667, 0.39], ["Ga", 0.0, 0.5, 0.3511], ["Ga", 0.1667, 0.8333, 0.3511], ["Ga", 0.0, 0.0, 0.3511], ["Ga", 0.1667, 0.3333, 0.3511], ["Ga", 0.3333, 0.6667, 0.3511], ["Ga", 0.3333, 0.1667, 0.3511], ["Ga", 0.5, 0.5, 0.3511], ["Ga", 0.6667, 0.8333, 0.3511], ["Ga", 0.5, 0.0, 0.3511], ["Ga", 0.6667, 0.3333, 0.3511], ["Ga", 0.8333, 0.6667, 0.3511], ["Ga", 0.8333, 0.1667, 0.3511], ["N", 0.1667, 0.6667, 0.3384], ["N", 0.3333, 1.0, 0.3384], ["N", 0.1667, 0.1667, 0.3384], ["N", 0.3333, 0.5, 0.3384], ["N", 0.5, 0.8333, 0.3384], ["N", 0.5, 0.3333, 0.3384], ["N", 0.6667, 0.6667, 0.3384], ["N", 0.8333, 1.0, 0.3384], ["N", 0.6667, 0.1667, 0.3384], ["N", 0.8333, 0.5, 0.3384], ["N", 0.0, 0.8333, 0.3384], ["N", 1.0, 0.3333, 0.3384], ["H", 0.3333, 1.0, 0.3181], ["H", 0.1667, 0.1667, 0.3181], ["H", 0.3333, 0.5, 0.3181], ["H", 0.5, 0.8333, 0.3181], ["H", 0.6667, 0.6667, 0.3181], ["H", 0.6667, 0.1667, 0.3181], ["H", 0.8333, 0.5, 0.3181], ["H", 0.0, 0.8333, 0.3181], ["H", 1.0, 0.3333, 0.3181], ["Ga", 0.9993, 0.4952, 0.9978], ["Ga", 0.1694, 0.8341, 0.997], ["Ga", 0.9931, 0.9958, 0.9977], ["Ga", 0.1755, 0.3316, 0.9969], ["Ga", 0.3306, 0.6652, 0.997], ["Ga", 0.3305, 0.1613, 0.0084], ["Ga", 0.4999, 0.4968, 0.0082], ["Ga", 0.6613, 0.8289, 0.9987], ["Ga", 0.5079, 0.0042, 0.9977], ["Ga", 0.6661, 0.3462, 0.9969], ["Ga", 0.8341, 0.6658, 0.0078], ["Ga", 0.835, 0.1694, 0.0065], ["N", 0.1639, 0.6649, 0.0112], ["N", 0.3372, 0.9973, 0.0126], ["N", 0.162, 0.1607, 0.0127], ["N", 0.3339, 0.5, 0.0129], ["N", 0.4976, 0.8325, 0.0118], ["N", 0.4974, 0.3289, 0.0148], ["N", 0.6665, 0.6648, 0.0146], ["N", 0.8285, 0.9974, 0.0126], ["N", 0.6707, 0.1786, 0.0119], ["N", 0.8348, 0.4991, 0.0132], ["N", 0.0011, 0.8347, 0.0123], ["N", 0.0085, 0.3326, 0.0121], ["Ga", 0.1665, 0.6665, 0.0503], ["Ga", 0.3338, 0.9964, 0.0521], ["Ga", 0.1637, 0.1666, 0.052], ["Ga", 0.3307, 0.5007, 0.052], ["Ga", 0.4989, 0.8326, 0.0506], ["Ga", 0.5016, 0.3328, 0.0538], ["Ga", 0.667, 0.6685, 0.0538], ["Ga", 0.8326, 0.9981, 0.052], ["Ga", 0.6651, 0.1677, 0.0516], ["Ga", 0.834, 0.4976, 0.0522], ["Ga", 0.0033, 0.836, 0.0519], ["Ga", 0.0029, 0.3354, 0.0517], ["N", 0.0, 0.5, 0.0643], ["N", 0.1667, 0.8333, 0.0643], ["N", 0.0, 0.0, 0.0643], ["N", 0.1667, 0.3333, 0.0643], ["N", 0.3333, 0.6667, 0.0643], ["N", 0.3333, 0.1667, 0.0643], ["N", 0.5, 0.5, 0.0643], ["N", 0.6667, 0.8333, 0.0643], ["N", 0.5, 0.0, 0.0643], ["N", 0.6667, 0.3333, 0.0643], ["N", 0.8333, 0.6667, 0.0643], ["N", 0.8333, 0.1667, 0.0643], ["Ga", 0.0, 0.5, 0.1032], ["Ga", 0.1667, 0.8333, 0.1032], ["Ga", 0.0, 0.0, 0.1032], ["Ga", 0.1667, 0.3333, 0.1032], ["Ga", 0.3333, 0.6667, 0.1032], ["Ga", 0.3333, 0.1667, 0.1032], ["Ga", 0.5, 0.5, 0.1032], ["Ga", 0.6667, 0.8333, 0.1032], ["Ga", 0.5, 0.0, 0.1032], ["Ga", 0.6667, 0.3333, 0.1032], ["Ga", 0.8333, 0.6667, 0.1032], ["Ga", 0.8333, 0.1667, 0.1032], ["N", 0.1667, 0.6667, 0.116], ["N", 0.3333, 1.0, 0.116], ["N", 0.1667, 0.1667, 0.116], ["N", 0.3333, 0.5, 0.116], ["N", 0.5, 0.8333, 0.116], ["N", 0.5, 0.3333, 0.116], ["N", 0.6667, 0.6667, 0.116], ["N", 0.8333, 1.0, 0.116], ["N", 0.6667, 0.1667, 0.116], ["N", 0.8333, 0.5, 0.116], ["N", 0.0, 0.8333, 0.116], ["N", 1.0, 0.3333, 0.116], ["Ga", 0.1667, 0.6667, 0.1548], ["Ga", 0.3333, 1.0, 0.1548], ["Ga", 0.1667, 0.1667, 0.1548], ["Ga", 0.3333, 0.5, 0.1548], ["Ga", 0.5, 0.8333, 0.1548], ["Ga", 0.5, 0.3333, 0.1548], ["Ga", 0.6667, 0.6667, 0.1548], ["Ga", 0.8333, 1.0, 0.1548], ["Ga", 0.6667, 0.1667, 0.1548], ["Ga", 0.8333, 0.5, 0.1548], ["Ga", 0.0, 0.8333, 0.1548], ["Ga", 1.0, 0.3333, 0.1548], ["N", 0.0, 0.5, 0.1676], ["N", 0.1667, 0.8333, 0.1676], ["N", 0.0, 0.0, 0.1676], ["N", 0.1667, 0.3333, 0.1676], ["N", 0.3333, 0.6667, 0.1676], ["N", 0.3333, 0.1667, 0.1676], ["N", 0.5, 0.5, 0.1676], ["N", 0.6667, 0.8333, 0.1676], ["N", 0.5, 0.0, 0.1676], ["N", 0.6667, 0.3333, 0.1676], ["N", 0.8333, 0.6667, 0.1676], ["N", 0.8333, 0.1667, 0.1676], ["Ga", 0.0, 0.5, 0.2065], ["Ga", 0.1667, 0.8333, 0.2065], ["Ga", 0.0, 0.0, 0.2065], ["Ga", 0.1667, 0.3333, 0.2065], ["Ga", 0.3333, 0.6667, 0.2065], ["Ga", 0.3333, 0.1667, 0.2065], ["Ga", 0.5, 0.5, 0.2065], ["Ga", 0.6667, 0.8333, 0.2065], ["Ga", 0.5, 0.0, 0.2065], ["Ga", 0.6667, 0.3333, 0.2065], ["Ga", 0.8333, 0.6667, 0.2065], ["Ga", 0.8333, 0.1667, 0.2065], ["N", 0.1667, 0.6667, 0.2192], ["N", 0.3333, 1.0, 0.2192], ["N", 0.1667, 0.1667, 0.2192], ["N", 0.3333, 0.5, 0.2192], ["N", 0.5, 0.8333, 0.2192], ["N", 0.5, 0.3333, 0.2192], ["N", 0.6667, 0.6667, 0.2192], ["N", 0.8333, 1.0, 0.2192], ["N", 0.6667, 0.1667, 0.2192], ["N", 0.8333, 0.5, 0.2192], ["N", 0.0, 0.8333, 0.2192], ["N", 1.0, 0.3333, 0.2192], ["H", 0.3333, 1.0, 0.2394], ["H", 0.1667, 0.1667, 0.2394], ["H", 0.3333, 0.5, 0.2394], ["H", 0.5, 0.8333, 0.2394], ["H", 0.6667, 0.6667, 0.2394], ["H", 0.6667, 0.1667, 0.2394], ["H", 0.8333, 0.5, 0.2394], ["H", 0.0, 0.8333, 0.2394], ["H", 1.0, 0.3333, 0.2394], ["O", 0.2884, 0.4573, 0.9026], ["Ba", 0.894, 0.1885, 0.8067], ["O", 0.4435, 0.7696, 0.6553], ["Ba", 0.1279, 0.0085, 0.8055], ["Ba", 0.5627, 0.6214, 0.8738], ["O", 0.162, 0.2301, 0.7807], ["Ba", 0.6707, 0.7085, 0.6252], ["O", 0.5416, 0.0325, 0.9629], ["O", 0.3762, 0.3136, 0.8393], ["O", 0.3171, 0.6345, 0.9617], ["O", 0.1355, 0.3202, 0.6544], ["O", 0.1784, 0.3274, 0.595], ["O", 0.2527, 0.0432, 0.6542], ["O", 0.5756, 0.8054, 0.9079], ["O", 0.647, 0.7346, 0.7125], ["Ba", 0.5462, 0.449, 0.7441], ["O", 0.17, 0.0618, 0.8924], ["O", 0.5689, 0.463, 0.6538], ["O", 0.0646, 0.9222, 0.7115], ["Ba", 0.3795, 0.0976, 0.8647], ["O", 0.9033, 0.1864, 0.914], ["O", 0.9435, 0.0156, 0.8374], ["O", 0.5267, 0.0771, 0.8997], ["O", 0.2797, 0.5456, 0.7698], ["O", 0.5329, 0.7764, 0.8401], ["Ba", 0.2449, 0.6567, 0.8631], ["O", 0.0379, 0.516, 0.5947], ["O", 0.482, 0.5283, 0.5951], ["Ba", 0.1003, 0.6107, 0.7857], ["La", 0.0687, 0.8642, 0.6249], ["O", 0.2908, 0.8479, 0.7689], ["La", 0.9821, 0.1627, 0.621], ["O", 0.9564, 0.4513, 0.9632], ["O", 0.0979, 0.6074, 0.9085], ["Ba", 0.8345, 0.6621, 0.6916], ["Ba", 0.3786, 0.8454, 0.9294], ["Ba", 0.7157, 0.2174, 0.744], ["O", 0.6388, 0.4037, 0.9648], ["O", 0.6922, 0.9507, 0.7794], ["La", 0.7195, 0.773, 0.8085], ["O", 0.9277, 0.966, 0.651], ["O", 0.6574, 0.1591, 0.8319], ["O", 0.9209, 0.8327, 0.7833], ["O", 0.726, 0.4125, 0.7125], ["O", 0.2099, 0.5515, 0.7097], ["Ba", 0.4753, 0.5563, 0.9412], ["O", 0.729, 0.1913, 0.656], ["O", 0.9534, 0.3557, 0.7662], ["Ba", 0.2123, 0.1029, 0.9394], ["O", 0.6607, 0.7839, 0.9647], ["O", 0.6284, 0.8622, 0.5939], ["Ba", 0.8237, 0.4456, 0.6208], ["O", 0.9561, 0.1698, 0.7122], ["Ba", 0.695, 0.2349, 0.9333], ["Ba", 0.9728, 0.3757, 0.6833], ["O", 0.9785, 0.9909, 0.9623], ["Ba", 0.1346, 0.2442, 0.8693], ["Ba", 0.5475, 0.2442, 0.6792], ["Ba", 0.9527, 0.6662, 0.9381], ["Ba", 0.2669, 0.5838, 0.6142], ["Ba", 0.4337, 0.7562, 0.7421], ["O", 0.1751, 0.8601, 0.9617], ["Ba", 0.3093, 0.0424, 0.7415], ["La", 0.1012, 0.4189, 0.9301], ["O", 0.0327, 0.0144, 0.595], ["O", 0.8516, 0.6791, 0.5977], ["Ba", 0.3873, 0.2952, 0.618], ["O", 0.5343, 0.2464, 0.7694], ["La", 0.1148, 0.1053, 0.6839], ["O", 0.5904, 0.2744, 0.5942], ["O", 0.3063, 0.2938, 0.7143], ["O", 0.7487, 0.6409, 0.8415], ["Ba", 0.2588, 0.8101, 0.6808], ["Ba", 0.8623, 0.9244, 0.7422], ["Ba", 0.3921, 0.5211, 0.6816], ["La", 0.3187, 0.4333, 0.8057], ["Ba", 0.4809, 0.9385, 0.8067], ["Ba", 0.5691, 0.0349, 0.615], ["Ba", 0.6676, 0.9521, 0.6817], ["O", 0.2158, 0.3284, 0.9623], ["O", 0.2262, 0.86, 0.8416], ["O", 0.0053, 0.6716, 0.655], ["La", 0.1376, 0.3473, 0.7422], ["O", 0.2363, 0.8609, 0.5949], ["O", 0.8301, 0.7658, 0.9087], ["Ba", 0.6214, 0.3786, 0.8174], ["O", 0.8196, 0.1841, 0.5949], ["O", 0.4799, 0.9974, 0.7105], ["Ba", 0.6855, 0.0239, 0.8704], ["O", 0.1516, 0.4572, 0.8304], ["Ba", 0.9773, 0.8212, 0.8664], ["O", 0.5585, 0.5521, 0.7905], ["La", 0.795, 0.9269, 0.9295]]}, "structure_after_r2scan": {"lattice_angstrom": [[9.567, 5.524, 0.0], [-9.567, 5.524, 0.0], [0.0, 0.0, 50.319]], "sites_fractional": [["Ga", 0.0016, 0.4981, 0.5598], ["Ga", 0.1714, 0.835, 0.5608], ["Ga", 0.002, 0.9967, 0.5594], ["Ga", 0.1625, 0.3297, 0.5591], ["Ga", 0.3296, 0.6661, 0.5499], ["Ga", 0.3339, 0.1704, 0.5503], ["Ga", 0.4989, 0.5095, 0.5601], ["Ga", 0.6695, 0.8397, 0.5604], ["Ga", 0.4986, 0.0011, 0.5495], ["Ga", 0.6546, 0.3248, 0.5599], ["Ga", 0.8355, 0.6666, 0.5615], ["Ga", 0.8342, 0.1695, 0.5592], ["N", 0.1645, 0.6694, 0.5443], ["N", 0.3323, 0.0021, 0.5434], ["N", 0.1648, 0.1652, 0.5442], ["N", 0.3293, 0.4987, 0.5444], ["N", 0.4991, 0.8333, 0.5438], ["N", 0.4986, 0.3413, 0.5447], ["N", 0.6694, 0.6718, 0.5465], ["N", 0.8366, 0.0025, 0.5458], ["N", 0.6663, 0.1667, 0.544], ["N", 0.828, 0.4937, 0.5473], ["N", 0.0034, 0.8306, 0.5461], ["N", 0.0001, 0.3331, 0.5448], ["Ga", 0.1633, 0.6666, 0.5057], ["Ga", 0.3306, 0.9984, 0.5044], ["Ga", 0.1635, 0.1661, 0.5056], ["Ga", 0.3328, 0.497, 0.5057], ["Ga", 0.5022, 0.8328, 0.5045], ["Ga", 0.5026, 0.337, 0.5058], ["Ga", 0.6684, 0.6679, 0.5077], ["Ga", 0.8342, 0.0007, 0.5073], ["Ga", 0.6702, 0.1699, 0.5055], ["Ga", 0.8329, 0.5, 0.508], ["Ga", 0.9994, 0.8324, 0.5075], ["Ga", 0.0, 0.3337, 0.5068], ["N", 0.0, 0.5, 0.4933], ["N", 0.1667, 0.8333, 0.4933], ["N", 0.0, 0.0, 0.4933], ["N", 0.1667, 0.3333, 0.4933], ["N", 0.3333, 0.6667, 0.4933], ["N", 0.3333, 0.1667, 0.4933], ["N", 0.5, 0.5, 0.4933], ["N", 0.6667, 0.8333, 0.4933], ["N", 0.5, 0.0, 0.4933], ["N", 0.6667, 0.3333, 0.4933], ["N", 0.8333, 0.6667, 0.4933], ["N", 0.8333, 0.1667, 0.4933], ["Ga", 0.0, 0.5, 0.4544], ["Ga", 0.1667, 0.8333, 0.4544], ["Ga", 0.0, 0.0, 0.4544], ["Ga", 0.1667, 0.3333, 0.4544], ["Ga", 0.3333, 0.6667, 0.4544], ["Ga", 0.3333, 0.1667, 0.4544], ["Ga", 0.5, 0.5, 0.4544], ["Ga", 0.6667, 0.8333, 0.4544], ["Ga", 0.5, 0.0, 0.4544], ["Ga", 0.6667, 0.3333, 0.4544], ["Ga", 0.8333, 0.6667, 0.4544], ["Ga", 0.8333, 0.1667, 0.4544], ["N", 0.1667, 0.6667, 0.4416], ["N", 0.3333, 1.0, 0.4416], ["N", 0.1667, 0.1667, 0.4416], ["N", 0.3333, 0.5, 0.4416], ["N", 0.5, 0.8333, 0.4416], ["N", 0.5, 0.3333, 0.4416], ["N", 0.6667, 0.6667, 0.4416], ["N", 0.8333, 1.0, 0.4416], ["N", 0.6667, 0.1667, 0.4416], ["N", 0.8333, 0.5, 0.4416], ["N", 0.0, 0.8333, 0.4416], ["N", 1.0, 0.3333, 0.4416], ["Ga", 0.1667, 0.6667, 0.4028], ["Ga", 0.3333, 1.0, 0.4028], ["Ga", 0.1667, 0.1667, 0.4028], ["Ga", 0.3333, 0.5, 0.4028], ["Ga", 0.5, 0.8333, 0.4028], ["Ga", 0.5, 0.3333, 0.4028], ["Ga", 0.6667, 0.6667, 0.4028], ["Ga", 0.8333, 1.0, 0.4028], ["Ga", 0.6667, 0.1667, 0.4028], ["Ga", 0.8333, 0.5, 0.4028], ["Ga", 0.0, 0.8333, 0.4028], ["Ga", 1.0, 0.3333, 0.4028], ["N", 0.0, 0.5, 0.39], ["N", 0.1667, 0.8333, 0.39], ["N", 0.0, 0.0, 0.39], ["N", 0.1667, 0.3333, 0.39], ["N", 0.3333, 0.6667, 0.39], ["N", 0.3333, 0.1667, 0.39], ["N", 0.5, 0.5, 0.39], ["N", 0.6667, 0.8333, 0.39], ["N", 0.5, 0.0, 0.39], ["N", 0.6667, 0.3333, 0.39], ["N", 0.8333, 0.6667, 0.39], ["N", 0.8333, 0.1667, 0.39], ["Ga", 0.0, 0.5, 0.3511], ["Ga", 0.1667, 0.8333, 0.3511], ["Ga", 0.0, 0.0, 0.3511], ["Ga", 0.1667, 0.3333, 0.3511], ["Ga", 0.3333, 0.6667, 0.3511], ["Ga", 0.3333, 0.1667, 0.3511], ["Ga", 0.5, 0.5, 0.3511], ["Ga", 0.6667, 0.8333, 0.3511], ["Ga", 0.5, 0.0, 0.3511], ["Ga", 0.6667, 0.3333, 0.3511], ["Ga", 0.8333, 0.6667, 0.3511], ["Ga", 0.8333, 0.1667, 0.3511], ["N", 0.1667, 0.6667, 0.3384], ["N", 0.3333, 1.0, 0.3384], ["N", 0.1667, 0.1667, 0.3384], ["N", 0.3333, 0.5, 0.3384], ["N", 0.5, 0.8333, 0.3384], ["N", 0.5, 0.3333, 0.3384], ["N", 0.6667, 0.6667, 0.3384], ["N", 0.8333, 1.0, 0.3384], ["N", 0.6667, 0.1667, 0.3384], ["N", 0.8333, 0.5, 0.3384], ["N", 0.0, 0.8333, 0.3384], ["N", 1.0, 0.3333, 0.3384], ["H", 0.3333, 1.0, 0.3181], ["H", 0.1667, 0.1667, 0.3181], ["H", 0.3333, 0.5, 0.3181], ["H", 0.5, 0.8333, 0.3181], ["H", 0.6667, 0.6667, 0.3181], ["H", 0.6667, 0.1667, 0.3181], ["H", 0.8333, 0.5, 0.3181], ["H", 0.0, 0.8333, 0.3181], ["H", 1.0, 0.3333, 0.3181], ["Ga", 0.9983, 0.4951, 0.9973], ["Ga", 0.1715, 0.8321, 0.9972], ["Ga", 0.9949, 0.9943, 0.9972], ["Ga", 0.1811, 0.3338, 0.9969], ["Ga", 0.3334, 0.6623, 0.9965], ["Ga", 0.3287, 0.1581, 0.0084], ["Ga", 0.5153, 0.4902, 0.0006], ["Ga", 0.6626, 0.8317, 0.9986], ["Ga", 0.5059, 0.0078, 0.9973], ["Ga", 0.663, 0.3469, 0.9989], ["Ga", 0.8316, 0.6651, 0.006], ["Ga", 0.8381, 0.1711, 0.0058], ["N", 0.1654, 0.662, 0.0112], ["N", 0.3355, 0.9949, 0.0133], ["N", 0.1614, 0.1598, 0.0127], ["N", 0.3468, 0.5, 0.0113], ["N", 0.498, 0.836, 0.0113], ["N", 0.4942, 0.3216, 0.0162], ["N", 0.6668, 0.6673, 0.0139], ["N", 0.8316, 0.9993, 0.0124], ["N", 0.6731, 0.1795, 0.0118], ["N", 0.8357, 0.4999, 0.0134], ["N", 0.002, 0.8325, 0.0121], ["N", 0.0113, 0.3348, 0.0118], ["Ga", 0.1669, 0.6661, 0.05], ["Ga", 0.3337, 0.9966, 0.052], ["Ga", 0.1636, 0.1665, 0.0517], ["Ga", 0.3354, 0.5009, 0.0502], ["Ga", 0.4987, 0.833, 0.0501], ["Ga", 0.5005, 0.3337, 0.0538], ["Ga", 0.6653, 0.667, 0.0524], ["Ga", 0.8329, 0.9981, 0.0515], ["Ga", 0.6654, 0.168, 0.0513], ["Ga", 0.8344, 0.4988, 0.052], ["Ga", 0.0022, 0.8347, 0.0513], ["Ga", 0.0038, 0.3359, 0.0513], ["N", 0.0, 0.5, 0.0643], ["N", 0.1667, 0.8333, 0.0643], ["N", 0.0, 0.0, 0.0643], ["N", 0.1667, 0.3333, 0.0643], ["N", 0.3333, 0.6667, 0.0643], ["N", 0.3333, 0.1667, 0.0643], ["N", 0.5, 0.5, 0.0643], ["N", 0.6667, 0.8333, 0.0643], ["N", 0.5, 0.0, 0.0643], ["N", 0.6667, 0.3333, 0.0643], ["N", 0.8333, 0.6667, 0.0643], ["N", 0.8333, 0.1667, 0.0643], ["Ga", 0.0, 0.5, 0.1032], ["Ga", 0.1667, 0.8333, 0.1032], ["Ga", 0.0, 0.0, 0.1032], ["Ga", 0.1667, 0.3333, 0.1032], ["Ga", 0.3333, 0.6667, 0.1032], ["Ga", 0.3333, 0.1667, 0.1032], ["Ga", 0.5, 0.5, 0.1032], ["Ga", 0.6667, 0.8333, 0.1032], ["Ga", 0.5, 0.0, 0.1032], ["Ga", 0.6667, 0.3333, 0.1032], ["Ga", 0.8333, 0.6667, 0.1032], ["Ga", 0.8333, 0.1667, 0.1032], ["N", 0.1667, 0.6667, 0.116], ["N", 0.3333, 1.0, 0.116], ["N", 0.1667, 0.1667, 0.116], ["N", 0.3333, 0.5, 0.116], ["N", 0.5, 0.8333, 0.116], ["N", 0.5, 0.3333, 0.116], ["N", 0.6667, 0.6667, 0.116], ["N", 0.8333, 1.0, 0.116], ["N", 0.6667, 0.1667, 0.116], ["N", 0.8333, 0.5, 0.116], ["N", 0.0, 0.8333, 0.116], ["N", 1.0, 0.3333, 0.116], ["Ga", 0.1667, 0.6667, 0.1548], ["Ga", 0.3333, 1.0, 0.1548], ["Ga", 0.1667, 0.1667, 0.1548], ["Ga", 0.3333, 0.5, 0.1548], ["Ga", 0.5, 0.8333, 0.1548], ["Ga", 0.5, 0.3333, 0.1548], ["Ga", 0.6667, 0.6667, 0.1548], ["Ga", 0.8333, 1.0, 0.1548], ["Ga", 0.6667, 0.1667, 0.1548], ["Ga", 0.8333, 0.5, 0.1548], ["Ga", 0.0, 0.8333, 0.1548], ["Ga", 1.0, 0.3333, 0.1548], ["N", 0.0, 0.5, 0.1676], ["N", 0.1667, 0.8333, 0.1676], ["N", 0.0, 0.0, 0.1676], ["N", 0.1667, 0.3333, 0.1676], ["N", 0.3333, 0.6667, 0.1676], ["N", 0.3333, 0.1667, 0.1676], ["N", 0.5, 0.5, 0.1676], ["N", 0.6667, 0.8333, 0.1676], ["N", 0.5, 0.0, 0.1676], ["N", 0.6667, 0.3333, 0.1676], ["N", 0.8333, 0.6667, 0.1676], ["N", 0.8333, 0.1667, 0.1676], ["Ga", 0.0, 0.5, 0.2065], ["Ga", 0.1667, 0.8333, 0.2065], ["Ga", 0.0, 0.0, 0.2065], ["Ga", 0.1667, 0.3333, 0.2065], ["Ga", 0.3333, 0.6667, 0.2065], ["Ga", 0.3333, 0.1667, 0.2065], ["Ga", 0.5, 0.5, 0.2065], ["Ga", 0.6667, 0.8333, 0.2065], ["Ga", 0.5, 0.0, 0.2065], ["Ga", 0.6667, 0.3333, 0.2065], ["Ga", 0.8333, 0.6667, 0.2065], ["Ga", 0.8333, 0.1667, 0.2065], ["N", 0.1667, 0.6667, 0.2192], ["N", 0.3333, 1.0, 0.2192], ["N", 0.1667, 0.1667, 0.2192], ["N", 0.3333, 0.5, 0.2192], ["N", 0.5, 0.8333, 0.2192], ["N", 0.5, 0.3333, 0.2192], ["N", 0.6667, 0.6667, 0.2192], ["N", 0.8333, 1.0, 0.2192], ["N", 0.6667, 0.1667, 0.2192], ["N", 0.8333, 0.5, 0.2192], ["N", 0.0, 0.8333, 0.2192], ["N", 1.0, 0.3333, 0.2192], ["H", 0.3333, 1.0, 0.2394], ["H", 0.1667, 0.1667, 0.2394], ["H", 0.3333, 0.5, 0.2394], ["H", 0.5, 0.8333, 0.2394], ["H", 0.6667, 0.6667, 0.2394], ["H", 0.6667, 0.1667, 0.2394], ["H", 0.8333, 0.5, 0.2394], ["H", 0.0, 0.8333, 0.2394], ["H", 1.0, 0.3333, 0.2394], ["O", 0.2941, 0.4647, 0.9027], ["Ba", 0.9119, 0.1975, 0.8076], ["O", 0.4464, 0.7499, 0.6554], ["Ba", 0.1348, 0.0086, 0.8056], ["Ba", 0.576, 0.6226, 0.8731], ["O", 0.1574, 0.2276, 0.7817], ["Ba", 0.6616, 0.6956, 0.626], ["O", 0.5302, 0.0618, 0.9632], ["O", 0.3743, 0.3007, 0.8396], ["O", 0.3149, 0.6359, 0.9611], ["O", 0.1249, 0.3117, 0.6524], ["O", 0.1675, 0.3115, 0.5944], ["O", 0.2467, 0.045, 0.6525], ["O", 0.5857, 0.8116, 0.9075], ["O", 0.6432, 0.7168, 0.7115], ["Ba", 0.5398, 0.4296, 0.7439], ["O", 0.1736, 0.0536, 0.8957], ["O", 0.5558, 0.4417, 0.6524], ["O", 0.0568, 0.9085, 0.7111], ["Ba", 0.381, 0.0926, 0.8656], ["O", 0.9035, 0.1881, 0.9152], ["O", 0.9599, 0.0238, 0.8405], ["O", 0.5404, 0.0823, 0.8994], ["O", 0.28, 0.5354, 0.7694], ["O", 0.5395, 0.7748, 0.8397], ["Ba", 0.2496, 0.6525, 0.8629], ["O", 0.0401, 0.5164, 0.5945], ["O", 0.4728, 0.5212, 0.595], ["Ba", 0.1022, 0.6027, 0.786], ["La", 0.0669, 0.8576, 0.6262], ["O", 0.291, 0.8361, 0.7693], ["La", 0.9697, 0.1448, 0.6213], ["O", 0.9456, 0.4524, 0.9629], ["O", 0.115, 0.6177, 0.9088], ["Ba", 0.8424, 0.6572, 0.6933], ["Ba", 0.391, 0.8563, 0.9292], ["Ba", 0.7122, 0.2022, 0.7447], ["O", 0.6202, 0.4533, 0.9732], ["O", 0.6737, 0.9287, 0.7766], ["La", 0.7146, 0.7634, 0.807], ["O", 0.9208, 0.9509, 0.6513], ["O", 0.6652, 0.1587, 0.8314], ["O", 0.9219, 0.8421, 0.7838], ["O", 0.7193, 0.395, 0.7122], ["O", 0.2062, 0.541, 0.7073], ["Ba", 0.4899, 0.5793, 0.9391], ["O", 0.7236, 0.1737, 0.6545], ["O", 0.9523, 0.3492, 0.7659], ["Ba", 0.2307, 0.1084, 0.9412], ["O", 0.6617, 0.8093, 0.9637], ["O", 0.6405, 0.8645, 0.5945], ["Ba", 0.8216, 0.4401, 0.6212], ["O", 0.9529, 0.1598, 0.7118], ["Ba", 0.711, 0.2393, 0.931], ["Ba", 0.9661, 0.3637, 0.6837], ["O", 0.985, 0.9831, 0.9618], ["Ba", 0.1413, 0.2415, 0.8701], ["Ba", 0.5429, 0.2273, 0.6791], ["Ba", 0.9707, 0.6813, 0.9369], ["Ba", 0.2492, 0.5457, 0.6189], ["Ba", 0.4477, 0.7536, 0.7443], ["O", 0.1865, 0.8623, 0.9621], ["Ba", 0.3043, 0.023, 0.7405], ["La", 0.1144, 0.4289, 0.9307], ["O", 0.0267, 0.0029, 0.5949], ["O", 0.845, 0.6691, 0.5975], ["Ba", 0.3783, 0.2789, 0.6184], ["O", 0.5256, 0.2262, 0.7695], ["La", 0.1127, 0.0975, 0.6844], ["O", 0.5858, 0.2657, 0.5932], ["O", 0.2995, 0.2778, 0.714], ["O", 0.7531, 0.6382, 0.8406], ["Ba", 0.258, 0.7777, 0.682], ["Ba", 0.8613, 0.9207, 0.742], ["Ba", 0.4055, 0.516, 0.6837], ["La", 0.3199, 0.4259, 0.8058], ["Ba", 0.4818, 0.9403, 0.8064], ["Ba", 0.5675, 0.0284, 0.6155], ["Ba", 0.6693, 0.9395, 0.6818], ["O", 0.2159, 0.3273, 0.9621], ["O", 0.2287, 0.858, 0.8423], ["O", 0.0031, 0.6571, 0.655], ["La", 0.1361, 0.3411, 0.742], ["O", 0.2351, 0.8677, 0.5945], ["O", 0.8216, 0.7497, 0.9079], ["Ba", 0.6236, 0.3699, 0.8166], ["O", 0.8192, 0.1848, 0.5945], ["O", 0.4775, 0.9808, 0.7097], ["Ba", 0.6936, 0.0205, 0.8686], ["O", 0.148, 0.4447, 0.8304], ["Ba", 0.9808, 0.8197, 0.8653], ["O", 0.5605, 0.5423, 0.7898], ["La", 0.8092, 0.9293, 0.9278]]}, "definitions": "The barrier for holes is the channel's valence edge less the insulator's, and that for electrons is the insulator's conduction edge less the channel's. By our own rule, the glass's valence edge passes over one filled level for every 20 anions, which in oxides usually puts it 0.2 to 0.7 eV under the highest, and with nitrogen can put it further. Its conduction edge passes over up to as many empty levels that are spread over fewer than ten atoms.", "run_times": ["r²SCAN and HSE06 on the channel's crystal (4 atoms): 11 s on 16 vCPUs (Intel Xeon).", "melt, quench and vibrations of the glass with PET-MAD, 6 runs (84 atoms): 1,101 to 1,841 s each on 4 vCPUs (AMD EPYC).", "r²SCAN relaxation of the glass in the DFT code, 6 runs (84 atoms): 346 to 811 s each on 16 vCPUs (AMD EPYC, Intel Xeon).", "levels of the glass in the DFT code, once with HSE06 and twice with dielectric-dependent PBE0, 6 runs (84 atoms): 245 to 793 s each on 16 vCPUs (AMD EPYC, Intel Xeon).", "melt and quench of the insulator on the channel with PET-MAD, 10 runs (261 atoms): 665 to 2,372 s each on 16 vCPUs (AMD EPYC, Intel Xeon).", "r²SCAN relaxation of the stack in the DFT code, 10 runs (351 atoms): 612 to 1,919 s each on 16 vCPUs (Intel Xeon)."]}